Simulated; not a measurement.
{"step": "Mo(NH3)Br3* → Mo(HBr)(NH2)Br2*", "face": "β-Mo₂N(001)", "about": "Part of a network of reactions for the thermal atomic layer deposition of Mo2N on itself. The slab was cut from the crystal at rev-vdW-DF2's lattice (a = 4.244, c = 7.987 Å), and is 10.3 Å thick, with its lowest 67% of atoms held and Mo and N outermost. In rev-vdW-DF2 it had the lowest surface energy of 12 endings with the film's own formula, of 8 low-index faces that aren't polar, each in its smallest cell. In rev-vdW-DF2's tests of this slab with Cl, CO and an adatom, a finer k-mesh than the energies' moved an energy of adsorption by up to 0.03 eV (1.3%), a wider cell (where the site was the same) by 0.01 eV (0.4%), and more held layers by 0.01 eV (0.6%), where the percentages are of those energies' mean size. In rev-vdW-DF2 3.5% of the bulk crystal's phonon modes are imaginary, down to 125i cm⁻¹, so it may distort, though this slab didn't. By that functional's static energies this ending would take up more N wherever the film is stable, so a lone fragment here binds to a face that would probably be partly covered. Vibrations are taken on a rigid slab, so by the reduced mass the stretch of a bond to one of its N, other than H's, can be a quarter or more too low. The film is taken to be this form of the crystal, though it may grow in another, or be amorphous.", "method": "Plane-wave PAW DFT in our DFT code. rev-vdW-DF2 made the structures and vibrations, from starts that learned potentials proposed, and r²SCAN+rVV10, optB88-vdW and RPBE are single points on those structures. optB88-vdW is close kin to rev-vdW-DF2, so their agreement shows little, and RPBE has no dispersion, so it binds large fragments too weakly. A star marks what is adsorbed. Each fragment is alone in its cell on a clean face, where a film that grows is crowded and rough. Energies are electronic, with no zero-point energy unless they say so. The slab is Mo72N36, with its lowest 72 atoms held, in a cell of 1.08 nm² by 27.5 Å, with a dipole correction. Its k-mesh is 2×2 shifted for structures and 3×3 shifted for energies, which are extrapolated from a Gaussian smearing of 0.2 eV. Each energy had a search for lower electronic states. rev-vdW-DF2's also tested for a magnet, and the other methods have spin only where it found one. Wavenumbers are with the slab held still, so by the reduced mass the stretch of a bond to one of its atoms is too low, by up to about half where that atom is much the lighter. Reactants and products are each at their lowest found, and apart, from runs that aren't among those timed here. Atoms count as bonded within 1.22 times the sum of their covalent radii plus 0.1 Å, and hollows of different stacking aren't told apart.", "search": "The learned potential PET-MAD began 36 scans and 80 guesses with the bonds half made, and refined the lowest, which it also tried at 24 other places. Another learned potential climbed from 32 copies of the lowest tops. A second search began from a low pose of Mo(NH3)Br3* that DFT had relaxed. DFT tried 2 of the lowest paths, and a lower one may exist. Moves between sites and conformers are taken to be faster than the step. One calculator jumped between all these structures, which is the likely cause of any warning on its trajectory's energy.", "known_errors": ["Against 15 barriers of small molecules on Ru, Rh, Ir and NiAl, derived from measurements (three are those of functionals that match molecular beams, one of them RPBE), the mean absolute error was 0.41 eV (46% of the mean size) in rev-vdW-DF2, 0.50 (55%) in r²SCAN+rVV10, 0.35 (39%) in optB88-vdW and 0.16 (18%) in RPBE. On average rev-vdW-DF2 put the 7 from the gas 0.56 eV (77%) too low, the 5 splittings on the surface 0.29 eV (31%) too low and the 3 recombinations 0.28 eV (22%) too high. In rev-vdW-DF2, 29 differences between them of over 0.2 eV (0.87 on average) were 58% off, and 86% had the right sign. So rev-vdW-DF2 missed our pass mark (0.2 eV and 25%, with differences under 50% off and 85% right in sign). RPBE met it. Trends between faces are barely tested. No measured case had a halogen, a precursor or a large ligand, or was on Mo or a silicide.", "In all 26 whole reactions that were checked against tabulated enthalpies (of metal halides, carbonyls and RuO₄), all four methods put the way from the gaseous precursor to the film too far uphill, by a mean 1.6 to 1.9 eV a molecule (47% to 57% of the mean size). Their spread doesn't show this error, and how it's shared among the steps is unknown.", "A random 162 steps were searched again on PET-MAD alone, about three times as hard and from another seed. In rev-vdW-DF2 its top was over 0.1 eV lower (about 14% of a typical barrier) in 24, and that much higher in 11. Only 10 of the lower ones were converged saddles that lead to the products, and those were at most 0.5 eV lower.", "As a test of the program alone, VASP made r²SCAN+rVV10 single points on the same structures for 1099 steps of smaller fragments without spin. Its barriers differed from our DFT code's by a mean 0.004 eV (0.6% of their mean size), and by at most 0.03."], "outcome": "The top is a saddle that was converged on DFT's forces, with a negative curvature along its mode. DFT relaxations from its two sides gave the structures before and after it. Those could stop at 0.05 eV/Å, so either may be a shelf and no true minimum.", "top_above_the_reactants_eV": {"rev-vdW-DF2": 1.91, "r²SCAN+rVV10": 2.31, "optB88-vdW": 2.1, "RPBE": 2.08, "range": "0.40 eV, 19% of their mean size (0.40 eV without RPBE)"}, "reaction_energy_eV": {"rev-vdW-DF2": 1.14, "r²SCAN+rVV10": 1.6, "optB88-vdW": 1.27, "RPBE": 1.31, "range": "0.46 eV, 35% of their mean size (0.46 eV without RPBE)", "signs": "agree"}, "rates": {"about": "By transition-state theory, at kT/h over the highest in free energy of the top and the two sides, with no tunnelling, diffusion or count of equivalent paths. Where two fragments meet, a constant is per site, and is to be multiplied by both coverages. The adsorbate's atoms vibrate harmonically on a rigid slab, with imaginary modes and those under 50 cm⁻¹ raised to that, which understates the entropy of what is loosely bound.", "°C": [200, 300, 400], "forward": {"rev-vdW-DF2_zero_point_change_to_the_top_eV": -0.16, "rev-vdW-DF2_prefactor_over_the_top_at_300_°C_per_s": "1.1e+13", "log10_rate_constant_per_s": {"rev-vdW-DF2": [-5.7, -2.4, 0.0], "r²SCAN+rVV10": [-9.9, -5.9, -3.0], "optB88-vdW": [-7.6, -4.0, -1.4], "RPBE": [-7.5, -3.9, -1.3], "range": [4.2, 3.5, 3.0], "range_without_RPBE": [4.2, 3.5, 3.0]}}, "backward": {"rev-vdW-DF2_zero_point_change_to_the_top_eV": -0.02, "rev-vdW-DF2_prefactor_over_the_top_at_300_°C_per_s": "2.3e+13", "log10_rate_constant_per_s": {"rev-vdW-DF2": [5.2, 6.7, 7.7], "r²SCAN+rVV10": [5.9, 7.3, 8.2], "optB88-vdW": [4.7, 6.3, 7.3], "RPBE": [5.3, 6.7, 7.8], "range": [1.2, 1.0, 0.9], "range_without_RPBE": [1.2, 1.0, 0.9]}}}, "in_rev-vdW-DF2": {"apart": {"Mo(NH3)Br3*": "Mo to 1 Mo; Br to 1 Mo (×3)", "Mo(HBr)(NH2)Br2*": "Mo to 4 Mo; Br to 1 Mo (×2); N to 1 Mo"}, "along_the_path": {"before": {"eV_against_the_top_on_the_structures_mesh": -1.35, "parting_N5–H6_Å": 1.03, "forming_Br3–H6_Å": 2.86, "bonded": "Mo to 4 Mo and 1 N; Br to 2 Mo (×2)"}, "top": {"eV_against_the_top_on_the_structures_mesh": 0.0, "parting_N5–H6_Å": 2.13, "forming_Br3–H6_Å": 1.45, "bonded": "Mo to 4 Mo and 1 N; Br to 2 Mo; Br to 1 Mo; N to 1 Mo"}, "after": {"eV_against_the_top_on_the_structures_mesh": -0.1, "parting_N5–H6_Å": 3.22, "forming_Br3–H6_Å": 1.44, "bonded": "Mo to 4 Mo and 1 N; Br to 2 Mo; Br to 1 Mo; N to 1 Mo"}}, "at_the_top": {"bonds_to_the_slab_Å": {"Mo1–N(s)": [1.97], "Mo1–Mo(s)": [2.52, 2.61, 3.04, 3.27], "Br2–Mo(s)": [2.71, 2.77], "Br4–Mo(s)": [2.67], "N5–Mo(s)": [2.16]}, "own_bonds_Å": {"Mo1–Br2": 2.7, "Mo1–Br3": 3.1, "Mo1–Br4": 2.61, "Mo1–N5": 2.1, "Br3–H6": 1.45, "N5–H7": 1.03, "N5–H8": 1.03}, "bader_charge_e": -0.56, "bader_charges_e": {"Mo1": 0.97, "Br2": -0.55, "Br3": -0.16, "Br4": -0.53, "N5": -1.15, "H6": 0.17, "H7": 0.34, "H8": 0.35}, "work_function_eV": {"clean": 4.15, "with_it": 3.87}, "d_band_centre_of_the_bonded_atoms_when_clean_eV": -0.3, "largest_move_of_a_slab_atom_Å": 0.32, "wavenumbers_cm-1": "298i 28 37 40 51 69 92 102 125 136 149 172 198 223 267 393 530 652 732 771 1472 2317 3276 3373", "structure_Å": "Mo1 0.00 0.00 1.59; Br2 0.34 -2.67 1.87; Br3 -0.63 -0.41 4.60; Br4 1.87 1.56 2.54; N5 -1.42 1.49 1.98; H6 -1.06 0.83 3.98; H7 -1.13 2.43 2.28; H8 -2.36 1.28 2.35; Mo(s) -1.41 1.15 -0.15; Mo(s) 1.66 -2.00 -0.40; N(s) 0.13 -0.51 -0.31; Mo(s) 1.65 1.13 -0.09; Mo(s) -1.39 -2.02 -0.20"}}, "doubts": ["Some of these results are doubtful; see the notes after them."], "notes_on_the_results": {"doubts": ["Mo(NH3)Br3* has a moment in r²SCAN+rVV10 that differs from rev-vdW-DF2's by over 2 μB, so that energy may include the slab's own magnetism."]}, "run_times": ["a search for a fragment's poses with the learned potential PET-MAD (116 atoms): 1,261 s on 16 vCPUs (Intel Xeon).", "a search for a step's saddles with the learned potential PET-MAD, 2 runs (116 atoms): 3,937 to 5,920 s each on 16 vCPUs (Intel Xeon).", "rev-vdW-DF2 search for a saddle and its ends in our DFT code, with the learned potential PET-MAD choosing the steps, 2 runs (116 atoms): 946 to 1,931 s each on 16 vCPUs (AMD EPYC, Intel Xeon).", "rev-vdW-DF2 relaxation of a slab in our DFT code (108 atoms): 56 s on 16 vCPUs (AMD EPYC).", "rev-vdW-DF2 single point on a slab in our DFT code, with a search for lower electronic states, 3 runs (108 to 116 atoms): 31 to 1,487 s each on 16 vCPUs (AMD EPYC, Intel Xeon).", "r²SCAN+rVV10 single point on a slab in our DFT code, with a search for lower electronic states, 2 runs (108 to 116 atoms): 227 to 571 s each on 16 vCPUs (AMD EPYC, Intel Xeon).", "optB88-vdW single point on a slab in our DFT code, with a search for lower electronic states, 2 runs (108 to 116 atoms): 77 to 95 s each on 16 vCPUs (AMD EPYC, Intel Xeon).", "RPBE single point on a slab in our DFT code, with a search for lower electronic states, 2 runs (108 to 116 atoms): 111 to 122 s each on 16 vCPUs (AMD EPYC, Intel Xeon).", "searches for saddles and their ends with a learned potential, and not DFT (116 atoms): 40 s on one shared H100.", "rev-vdW-DF2 force constants of an adsorbate by finite differences in our DFT code, 2 runs (116 atoms): 642 to 682 s each on 16 vCPUs (AMD EPYC)."]}